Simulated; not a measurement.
{"series": "The ions of ZrFₙCl, in the gas", "what_changes": "the number of F ligands, n", "about": "These values are gathered from the members' own records, and the series may have further members that aren't given here. A pair of members is compared in the methods that have both. The methods disagree on it if two put it in opposite orders, each by more than any stated margin, and it's otherwise too close to tell if one is within that margin. Signs are counted likewise. A percentage is null where the mean size is within the margin. Agreement between methods doesn't show that they're right.", "quantities": [{"quantity": "the vertical ionisation energy, in eV", "methods_and_checks": ["Single points in PySCF, in a triple-zeta basis with diffuse functions (quadruple zeta for CCSD(T)), on ωB97X-D3(BJ) structures, with a shared spin–orbit shift and, unless the value is vertical, zero-point energy. A member may never have been made. The check that follows covers only the members that are marked as within it. On 24 measured vertical ionisation energies of transition metals' compounds (d⁰ and d¹⁰ halides and oxides, metallocenes and two carbonyls), ωB97M-V is off by a mean of 0.22 eV (2.3%), which passes the limit of 5% that was set beforehand, as do its trends."], "members": [{"member": "ZrCl", "note": "It's within the check. The doublet of ZrCl lies too close to its quartet to be sure of its spin.", "ωB97M-V": 6.63, "PBE0-D3(BJ)": 6.76, "r²SCAN-D4": 6.79, "B2GP-PLYP-D3(BJ)": 6.58, "CCSD(T)": 6.61}, {"member": "ZrFCl", "note": "It's within the check. The lowest state of ZrFCl⁺ at the neutral's structure differs from the neutral's by more than one electron's orbital, so a spectrum's first strong band may be another's.", "ωB97M-V": 7.29, "PBE0-D3(BJ)": 7.44, "r²SCAN-D4": 7.46, "B2GP-PLYP-D3(BJ)": 7.39, "CCSD(T)": 7.42}, {"member": "ZrF2Cl", "note": "It's within the check.", "ωB97M-V": 8.15, "PBE0-D3(BJ)": 8.19, "r²SCAN-D4": 8.12, "B2GP-PLYP-D3(BJ)": 8.16, "CCSD(T)": 8.17}, {"member": "ZrF3Cl", "note": "It's within the check.", "ωB97M-V": 12.55, "PBE0-D3(BJ)": 12.47, "r²SCAN-D4": 12.36, "B2GP-PLYP-D3(BJ)": 12.51, "CCSD(T)": 12.57}], "agreement": {"margin": 0.05, "all methods": {"on_each_member's_sign": {"agree": 4, "disagree": 0}, "on_each_pair's_order": {"agree": 6, "disagree": 0}}, "PBE0-D3(BJ) against ωB97M-V": {"on_each_member's_sign": {"agree": 4, "disagree": 0}, "on_each_pair's_order": {"agree": 6, "disagree": 0}, "mean_difference": 0.06, "mean_absolute_difference_as_percent_of_the_mean_size": 1.2, "mean_absolute_difference_in_changes_between_members_as_percent_of_their_mean_size": 4.2}, "r²SCAN-D4 against ωB97M-V": {"on_each_member's_sign": {"agree": 4, "disagree": 0}, "on_each_pair's_order": {"agree": 6, "disagree": 0}, "mean_difference": 0.0275, "mean_absolute_difference_as_percent_of_the_mean_size": 1.6, "mean_absolute_difference_in_changes_between_members_as_percent_of_their_mean_size": 6.8}, "B2GP-PLYP-D3(BJ) against ωB97M-V": {"on_each_member's_sign": {"agree": 4, "disagree": 0}, "on_each_pair's_order": {"agree": 6, "disagree": 0}, "mean_difference": 0.005, "mean_absolute_difference_as_percent_of_the_mean_size": 0.6, "mean_absolute_difference_in_changes_between_members_as_percent_of_their_mean_size": 2.7}, "CCSD(T) against ωB97M-V": {"on_each_member's_sign": {"agree": 4, "disagree": 0}, "on_each_pair's_order": {"agree": 6, "disagree": 0}, "mean_difference": 0.0375, "mean_absolute_difference_as_percent_of_the_mean_size": 0.5, "mean_absolute_difference_in_changes_between_members_as_percent_of_their_mean_size": 2.4}}}, {"quantity": "the adiabatic ionisation energy, in eV", "methods_and_checks": ["Single points in PySCF, in a triple-zeta basis with diffuse functions (quadruple zeta for CCSD(T)), on ωB97X-D3(BJ) structures, with a shared spin–orbit shift and, unless the value is vertical, zero-point energy. A member may never have been made. Each ion has the lowest form that any start reached. Other isomers weren't searched for, and may lie lower. The check that follows covers only the members that are marked as within it. On 23 measured adiabatic ionisation energies of transition metals' compounds (small oxides, carbonyls, Cp compounds and three monofluorides), ωB97M-V is off by a mean of 0.22 eV (2.9%), which passes the limit of 5% that was set beforehand, as do its trends."], "members": [{"member": "ZrCl", "note": "The doublet of ZrCl lies too close to its quartet to be sure of its spin.", "ωB97M-V": 6.52, "PBE0-D3(BJ)": 6.62, "r²SCAN-D4": 6.67, "B2GP-PLYP-D3(BJ)": 6.46, "CCSD(T)": 6.48}, {"member": "ZrFCl", "ωB97M-V": 7.15, "PBE0-D3(BJ)": 7.22, "r²SCAN-D4": 7.2, "B2GP-PLYP-D3(BJ)": 7.21, "CCSD(T)": 7.23}, {"member": "ZrF2Cl", "ωB97M-V": 7.91, "PBE0-D3(BJ)": 7.9, "r²SCAN-D4": 7.85, "B2GP-PLYP-D3(BJ)": 7.93, "CCSD(T)": 7.95}, {"member": "ZrF3Cl", "ωB97M-V": 11.86, "PBE0-D3(BJ)": 11.84, "r²SCAN-D4": 11.85, "B2GP-PLYP-D3(BJ)": 11.85, "CCSD(T)": 11.89}], "agreement": {"margin": 0.05, "all methods": {"on_each_member's_sign": {"agree": 4, "disagree": 0}, "on_each_pair's_order": {"agree": 6, "disagree": 0}}, "PBE0-D3(BJ) against ωB97M-V": {"on_each_member's_sign": {"agree": 4, "disagree": 0}, "on_each_pair's_order": {"agree": 6, "disagree": 0}, "mean_difference": 0.035, "mean_absolute_difference_as_percent_of_the_mean_size": 0.6, "mean_absolute_difference_in_changes_between_members_as_percent_of_their_mean_size": 2.6}, "r²SCAN-D4 against ωB97M-V": {"on_each_member's_sign": {"agree": 4, "disagree": 0}, "on_each_pair's_order": {"agree": 6, "disagree": 0}, "mean_difference": 0.0325, "mean_absolute_difference_as_percent_of_the_mean_size": 0.8, "mean_absolute_difference_in_changes_between_members_as_percent_of_their_mean_size": 4.1}, "B2GP-PLYP-D3(BJ) against ωB97M-V": {"on_each_member's_sign": {"agree": 4, "disagree": 0}, "on_each_pair's_order": {"agree": 6, "disagree": 0}, "mean_difference": 0.0025, "mean_absolute_difference_as_percent_of_the_mean_size": 0.4, "mean_absolute_difference_in_changes_between_members_as_percent_of_their_mean_size": 2.3}, "CCSD(T) against ωB97M-V": {"on_each_member's_sign": {"agree": 4, "disagree": 0}, "on_each_pair's_order": {"agree": 6, "disagree": 0}, "mean_difference": 0.0275, "mean_absolute_difference_as_percent_of_the_mean_size": 0.6, "mean_absolute_difference_in_changes_between_members_as_percent_of_their_mean_size": 2.2}}}, {"quantity": "the adiabatic electron affinity, in eV", "methods_and_checks": ["Single points in PySCF, in a triple-zeta basis with diffuse functions (quadruple zeta for CCSD(T)), on ωB97X-D3(BJ) structures, with a shared spin–orbit shift and, unless the value is vertical, zero-point energy. A member may never have been made. Each ion has the lowest form that any start reached. Other isomers weren't searched for, and may lie lower. The check that follows covers only the members that are marked as within it. On 36 measured adiabatic electron affinities of transition metals' compounds (mostly oxides and carbonyls, with only two halides), ωB97M-V is off by a mean of 0.20 eV (9.8%), which passes the limit of 12% that was set beforehand, as do its trends."], "members": [{"member": "ZrCl", "note": "The doublet of ZrCl lies too close to its quartet to be sure of its spin. In the reference determinant of B2GP-PLYP-D3(BJ), ZrCl⁻ is a mixture of spins (⟨S²⟩ is 2.22, against 2.00 for a pure triplet), which makes B2GP-PLYP-D3(BJ) less sure.", "ωB97M-V": 1.13, "PBE0-D3(BJ)": 0.95, "r²SCAN-D4": 0.9, "B2GP-PLYP-D3(BJ)": 1.08, "CCSD(T)": 1.3}, {"member": "ZrFCl", "note": "The methods disagree on the spin of ZrFCl⁻: the quartet is lower in r²SCAN-D4, by up to 0.04 eV. The relaxed ZrFCl⁻ is taken as the doublet in every method. In r²SCAN-D4 the vertical affinity is above the adiabatic one, by up to 0.11 eV in electronic energy, which a method's own lowest structures and states couldn't give. These are single points on ωB97X-D3(BJ)'s, so at least one of the two values is poor there.", "ωB97M-V": 1.35, "PBE0-D3(BJ)": 1.09, "r²SCAN-D4": 0.96, "B2GP-PLYP-D3(BJ)": 1.3, "CCSD(T)": 1.42}, {"member": "ZrF2Cl", "ωB97M-V": 1.15, "PBE0-D3(BJ)": 1.01, "r²SCAN-D4": 0.94, "B2GP-PLYP-D3(BJ)": 1.13, "CCSD(T)": 1.24}, {"member": "ZrF3Cl", "ωB97M-V": 0.87, "PBE0-D3(BJ)": 0.85, "r²SCAN-D4": 0.85, "B2GP-PLYP-D3(BJ)": 0.84, "CCSD(T)": 0.85}], "agreement": {"margin": 0.05, "all methods": {"on_each_member's_sign": {"agree": 4, "disagree": 0}, "on_each_pair's_order": {"agree": 3, "disagree": 1, "too_close_to_tell": 2}}, "PBE0-D3(BJ) against ωB97M-V": {"on_each_member's_sign": {"agree": 4, "disagree": 0}, "on_each_pair's_order": {"agree": 5, "disagree": 0, "too_close_to_tell": 1}, "mean_difference": -0.15, "mean_absolute_difference_as_percent_of_the_mean_size": 13.3, "mean_absolute_difference_in_changes_between_members_as_percent_of_their_mean_size": 52.1}, "r²SCAN-D4 against ωB97M-V": {"on_each_member's_sign": {"agree": 4, "disagree": 0}, "on_each_pair's_order": {"agree": 3, "disagree": 0, "too_close_to_tell": 3}, "mean_difference": -0.212, "mean_absolute_difference_as_percent_of_the_mean_size": 18.9, "mean_absolute_difference_in_changes_between_members_as_percent_of_their_mean_size": 77.4}, "B2GP-PLYP-D3(BJ) against ωB97M-V": {"on_each_member's_sign": {"agree": 4, "disagree": 0}, "on_each_pair's_order": {"agree": 5, "disagree": 0, "too_close_to_tell": 1}, "mean_difference": -0.0375, "mean_absolute_difference_as_percent_of_the_mean_size": 3.3, "mean_absolute_difference_in_changes_between_members_as_percent_of_their_mean_size": 7.5}, "CCSD(T) against ωB97M-V": {"on_each_member's_sign": {"agree": 4, "disagree": 0}, "on_each_pair's_order": {"agree": 5, "disagree": 0, "too_close_to_tell": 1}, "mean_difference": 0.0775, "mean_absolute_difference_as_percent_of_the_mean_size": 7.8, "mean_absolute_difference_in_changes_between_members_as_percent_of_their_mean_size": 40.4}}}, {"quantity": "the peak of the total cross section for ionisation by electrons, in Å²", "methods_and_checks": ["The binary-encounter-Bethe (BEB) model, on PySCF's Hartree–Fock orbitals with its threshold moved to DFT's ionisation energy, or on G₀W₀'s levels from ωB97X-D3(BJ). Both have core potentials beyond Ne. On 1 measured peak cross section of a transition metal's compound, BEB on Hartree–Fock's levels is off by 0.30 Å² (2.0%), but that is too few to judge."], "members": [{"member": "ZrCl", "note": "The doublet of ZrCl lies too close to its quartet to be sure of its spin.", "BEB on Hartree–Fock's levels": 10.3, "BEB on G₀W₀'s levels": 10.7}, {"member": "ZrFCl", "BEB on Hartree–Fock's levels": 8.99, "BEB on G₀W₀'s levels": 9.93}, {"member": "ZrF2Cl", "BEB on Hartree–Fock's levels": 8.61, "BEB on G₀W₀'s levels": 9.96}, {"member": "ZrF3Cl", "BEB on Hartree–Fock's levels": 8.82, "BEB on G₀W₀'s levels": 10.3}], "agreement": {"BEB on G₀W₀'s levels against BEB on Hartree–Fock's levels": {"on_each_member's_sign": {"agree": 4, "disagree": 0}, "on_each_pair's_order": {"agree": 4, "disagree": 2}, "mean_difference": 1.04, "mean_absolute_difference_as_percent_of_the_mean_size": 11.4, "mean_absolute_difference_in_changes_between_members_as_percent_of_their_mean_size": 69.7}}}, {"quantity": "the mean static electronic polarisability, in Å³", "methods_and_checks": ["ωB97M-V without its VV10 term, in PySCF, with all electrons in x2c-TZVPPall and diffuse functions. The polarisability is the electronic part alone, from the dipole in small static fields. The check that follows covers only the members that are marked as within it. On 16 measured polarisabilities (of hydrides, halides, three metallocenes and OsO4), ωB97M-V is off by a mean of 0.31 Å³ (3.6%), which passes the limit of 6% that was set beforehand, as do its trends."], "members": [{"member": "ZrCl", "note": "The doublet of ZrCl lies too close to its quartet to be sure of its spin.", "ωB97M-V": 17.8}, {"member": "ZrFCl", "ωB97M-V": 12.8}, {"member": "ZrF2Cl", "ωB97M-V": 8.51}, {"member": "ZrF3Cl", "ωB97M-V": 7.44}]}]}